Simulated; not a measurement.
{"formula": "In2O3", "space_group": "Ia-3", "property": "band gap under pressure", "method": {"name": "r²SCAN, from cells of slightly less and more volume with the shape and atoms relaxed, at 0 K", "program": "dft", "known_error": "In our tests of r²SCAN on nine mostly stiff crystals without moments, the gap's dE/d ln V was on average 1.0 eV from the measured one and its dE/dP 7 meV per GPa, though a soft crystal's error per GPa can be many times that."}, "notes": ["The remaining notes are on the crystal's structure and ground state.", "The gap of an oxide of Zn, Cd, In or tetravalent Sn in r²SCAN is often half the real one."], "values": {"gap_slope_with_pressure_meV_per_GPa": 33.5, "gap_slope_with_log_volume_eV": -5.67, "least_direct_gap_slope_with_log_volume_eV": -5.67, "hydrostatic_bulk_modulus_GPa": 169}, "measured": ["The measured bulk modulus is 184 ± 10 GPa, at room temperature, by x-ray diffraction under pressure, on a powder (García-Domene et al., arXiv:1311.6725, 2013).", "Crystals usually soften as they warm, so a modulus that is measured at room temperature tends to lie below the true one at 0 K.", "Measured: bulk modulus 184 GPa (powder, synchrotron XRD in diamond anvil cell at room temperature).", "Measured: bulk modulus 194.24 GPa (cubic)."], "structure": {"cell": {"a": 10.158}, "sites": [["In", "8a", 0, 0, 0], ["In", "24d", 0.2839, 0, 0.25], ["O", "48e", 0.0954, 0.1401, 0.6321]], "relaxed_in": "r²SCAN", "starting_structure": "a measured one from the Crystallography Open Database"}, "ground_state": {"method": "r²SCAN", "program": "dft", "energy_above_hull_meV_per_atom": 0, "band_gap_eV": 1.66, "magnetic_order": "none"}, "notes_on_the_results": {"notes": ["With 2% less and more volume (steps of 0.02 in ln V), and the shape and atoms relaxed, the pressure changes by +3.54 and −3.22 GPa, which is a bulk modulus of 169 GPa.", "The r²SCAN gap changes by +114 meV when squeezed and by −112 meV when stretched, so dE/d ln V is −5.67 eV and dE/dP is 33.5 meV per GPa.", "The gap stays direct, so the least direct gap has nearly the same slope."]}, "run_times": {"this_property": ["r²SCAN relaxation in a fixed cell, 3 runs (40 atoms, 5×5×5 k-mesh): from 20 s (1 step) to 79 s (5 steps) on 16 vCPUs, summing to 2.9 min.", "r²SCAN single point with band energies, 3 runs (40 atoms, 3×3×3 k-mesh, bands at 8 k-points): 13 to 15 s each on 16 vCPUs (AMD EPYC), summing to 42 s.", "Together these used 58 vCPU-minutes."]}}